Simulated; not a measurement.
{"formula": "KPb2PuBr8", "space_group": "P2/m", "property": "electric field gradients and quadrupole couplings", "method": {"name": "r²SCAN+U (U = 1 eV on Pu)", "program": "dft", "known_error": "In our tests on 74 crystals, none a known magnet or with a U, 83 quadrupole couplings lay typically 10% from the measured ones, but small ones can be far off, and in four salts with nearly degenerate d orbitals Fe's Mössbauer splittings were mostly 1.6 to 3 times too large."}, "notes": ["The gradients are for atoms at rest. Vzz is the tensor's principal value of largest size. A coupling is the size of eQVzz/h, for the isotope's tabulated quadrupole moment Q (Stone, IAEA, INDC(NDS)-0833, 2021). A site's number counts its element's sites in the structure's order.", "Spin–orbit coupling is left out, which can move the gradients at and beside Pb and Pu. In our tests it moved some heavy elements' by next to nothing, and Bi's in Bi₂Se₃ by over half.", "We haven't compared a gradient at Pb with measurement, so the known error doesn't cover it.", "The remaining notes are on the crystal's structure and ground state.", "Without spin–orbit coupling, the gap in r²SCAN+U of a compound of Pb, Bi or Po can be far wider than the real one, as it is in PbTe and Bi₂Te₃.", "With spin–orbit coupling a gap in r²SCAN+U is usually too narrow, so it needn't be nearer the real one than the gap without.", "r²SCAN+U can choose the wrong magnetic order, or give one to a crystal that really has none."], "caution": "Some of these results are doubtful; see the notes after them.", "structure": {"cell": {"a": 6.893, "b": 9.181, "c": 7.177, "beta": 90.65}, "sites": [["K", "1a", 0, 0, 0], ["Pb", "2l", 0.5, 0.2461, 0.5], ["Pu", "1b", 0, 0.5, 0], ["Br", "2m", 0.2641, 0, 0.6335], ["Br", "2n", 0.2395, 0.5, 0.6682], ["Br", "4o", 0.2481, 0.2748, 0.1506]], "relaxed_in": "r²SCAN+U (U = 1 eV on Pu)", "starting_structure": "a calculated one from the Alexandria database"}, "values": {"sites": {"K": {"Vzz_1e21_V_per_m2": 0.53, "asymmetry": 0.75, "isotope": "39K", "quadrupole_coupling_size_MHz": 0.775, "highest_NQR_line_MHz": 0.423}, "Pb": {"Vzz_1e21_V_per_m2": -8.0, "asymmetry": 0.41}, "Pu": {"Vzz_1e21_V_per_m2": null}, "Br1": {"Vzz_1e21_V_per_m2": -15.6, "asymmetry": 0.67, "Vzz_axis": "at 88° to its shortest bond (to Pb)", "isotope": "79Br", "quadrupole_coupling_size_MHz": 116, "highest_NQR_line_MHz": 62.2}, "Br2": {"Vzz_1e21_V_per_m2": -14.8, "asymmetry": 0.63, "Vzz_axis": "at 81° to its shortest bond (to Pu)", "isotope": "79Br", "quadrupole_coupling_size_MHz": 110, "highest_NQR_line_MHz": 58.7}, "Br3": {"Vzz_1e21_V_per_m2": 15.3, "asymmetry": 0.51, "isotope": "79Br", "quadrupole_coupling_size_MHz": 114, "highest_NQR_line_MHz": 59.5}}}, "ground_state": {"method": "r²SCAN+U", "program": "dft", "energy_above_hull_meV_per_atom": 37, "magnetic_order": "ferromagnetic", "kind_of_order_is_decided_in_this_method": false}, "notes_on_the_results": {"notes": ["In 10²¹ V/m², Vzz comes out as −7.73 (asymmetry 0.91) at Pu. That isn't given as a value, since the f shell may be partly filled, and this calculation can't be relied on for which of its orbitals are filled.", "By Löwdin's projections, Br1's p orbital along the axis of Vzz holds 1.94 electrons, and the two across it 1.76 each on average; Br2's p orbital along the axis of Vzz holds 1.89 electrons, and the two across it 1.75 each on average; Br3's p orbital along the axis of Vzz holds 1.70 electrons, and the two across it 1.87 each on average. These counts move charge from anions to cations, so they compare only between sites with like neighbours, and to about 0.03 electron. In our tests an imbalance of under 0.2 electron followed the gradient poorly.", "The gradients are those of the magnetic state, whose order, uneven filling of the orbitals or slight distortion can give a site a gradient or an asymmetry that the structure's symmetry forbids. Where it makes a site's atoms differ, the largest is given. Vzz runs from +14.6 to +15.3 at Br3. An NQR line leaves out the hyperfine field of that order, which would split it.", "Where the asymmetry is near 1, Vzz's sign and axis say little.", "The remaining notes are on the crystal's structure and ground state.", "The ground state's moments on plutonium are the spins alone, without the orbital moments that spin–orbit coupling brings. The real moments on plutonium, and their order, may be quite different, or they may vanish.", "The magnetic order is undecided, since the lowest states are too close to rank with confidence.", "An order of the f orbitals strains the crystal by up to 0.4% and shifts atoms by up to 0.02 Å, which is averaged out in the structure that is given.", "The electrons with a U may settle in several states, and this is the lowest that a search found in this cell."]}, "run_times": {"this_property": ["r²SCAN+U single point with electric field gradients (12 atoms, 96 k-points, spin-polarised): 93 s on 16 vCPUs (Intel Xeon).", "r²SCAN+U single point (12 atoms, 96 k-points, spin-polarised): 1.7 min on 16 vCPUs (Intel Xeon).", "Together these used 52 vCPU-minutes."]}}